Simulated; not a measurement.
{"formula": "LiHgSCl", "space_group": "R3m", "property": "refractive index and optical absorption", "method": {"name": "r²SCAN+rVV10 by independent particles, moved to HSE06's gap, without excitons, local fields, phonons or spin–orbit coupling", "program": "dft", "known_error": "In our tests on 54 crystals with direct gaps over 1.2 eV, it missed the refractive index measured below the gap by 3% on average, while Abbe numbers were about a quarter too high, and absorption near the edge was often only half the measured."}, "notes": ["If p, d or f levels of Hg form a band edge, spin–orbit coupling mixes them, which can shrink the spread between polarisations.", "The onsets share the error of HSE06's gap. In our tests on 150 semiconductors to which it gave 1 to 4 eV, HSE06 missed the measured gap by 0.3 eV on average, and was up to about 1 eV too narrow in ionic ones.", "The remaining notes are on the crystal's structure and ground state.", "Without spin–orbit coupling, a narrow gap in r²SCAN+rVV10 of a compound of Sb, Te, Hg or Tl can be too wide as well as too narrow."], "values": {"refractive_index_at_long_wavelengths": 2.29, "electronic_permittivity": 5.23, "refractive_index_at_589_nm": 2.37, "refractive_index_at_589_nm_by_polarisation": {"across c": 2.58, "along c": 1.98}, "birefringence_at_long_wavelengths": 0.543, "birefringence_at_589_nm": 0.603, "abbe_number": null, "onset_of_direct_absorption_at_1_per_μm_eV": 1.46, "onset_above_band_gap_eV": 0.0, "onset_of_direct_absorption_at_10_per_μm_eV": 1.93, "direct_absorption_at_589_nm_per_μm": 15, "efficiency_of_an_ideal_solar_cell_0.5_μm_thick_by_direct_absorption_percent": 32.2}, "structure": {"cell": {"a": 4.156, "c": 19.087}, "sites": [["Li", "3a", 0, 0, 0], ["Hg", "3a", 0, 0, 0.4907], ["S", "3a", 0, 0, 0.1288], ["Cl", "3a", 0, 0, 0.64]], "relaxed_in": "r²SCAN+rVV10", "starting_structure": "a calculated one from the Alexandria database"}, "ground_state": {"method": "r²SCAN+rVV10", "program": "dft", "energy_above_hull_meV_per_atom": 110, "magnetic_order": "none"}, "notes_on_the_results": {"notes": ["Every transition is moved up by 0.64 eV, which makes the least direct gap 1.46 eV, as in HSE06. That is also its band gap.", "The transition across r²SCAN+rVV10's least direct gap, at Γ, is allowed: its Kane energy 2|p|²/m is 6.45 eV, as a mean over polarisations (9.7 across c and 0.00 along c). That is summed over the 2 transitions within about 0.03 eV of the lowest.", "Some polarisation reaches 1 per μm at 1.46 eV, and at 2.63 eV all of them do, a spread of 1.17 eV. By axis, it is first reached at 1.46 eV across c and 2.63 eV along c.", "Up to 8 eV, the mean ε₂, smoothed by 0.1 eV, has peaks of 3.0 at 2.1 eV, 4.0 at 5.7 eV and 4.4 at 7.4 eV.", "Light of 589 nm lies above the direct gap, so the index there is the real part of a complex one, which we haven't tested and which can change fast with the wavelength. The mean index doesn't rise from 656 nm to 486, where it is 2.54 and 2.12, so it has no Abbe number.", "Sunlight (AM1.5G) offers 30.6 mA/cm² above the band gap of 1.46 eV, of which a film 500 nm thick on a mirror, with no reflection at its front, absorbs 30.2. With only the radiative loss of a perfect absorber with that gap, a film's efficiency would be 32.2%."]}, "run_times": {"this_property": ["HSE06 single point with band energies (4 atoms, 196 k-points, bands at 1 k-point): 13 s on 16 vCPUs (Intel Xeon).", "r²SCAN+rVV10 single point with independent-particle optics (4 atoms, 392 k-points, 37 bands, k·p interpolation between the k-points): 31 s on 4 vCPUs (Intel Xeon).", "r²SCAN+rVV10 single point with independent-particle optics (4 atoms, 392 k-points, 1 k-point for the optics, 7 empty bands): 21 s on 4 vCPUs (Intel Xeon).", "Together these used 6.9 vCPU-minutes."]}}